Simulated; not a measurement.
{"formula": "Be2SiO4", "space_group": "R-3", "property": "relaxed structure and ground state", "method": {"name": "SCAN", "program": "VASP 6.6.1", "in_general": "The crystal is relaxed with density functional theory in VASP, a plane-wave PAW code, using SCAN, a meta-GGA functional, with spin. DFT starts from a learned potential's guess (PET-MAD or PET-OMat) where that lies near the starting structure, and from the starting structure too where the guess goes far. A few collinear magnetic orders are tried wherever a moment survives, and the relaxation keeps the starting symmetry unless such an order lowers it. All this is at 0 K, for perfectly ordered crystals, without zero-point energy, spin–orbit coupling, a Hubbard U or long-range dispersion forces. VASP gives the energies, forces and stresses, and our own optimiser moves the atoms and the cell, with the stress corrected for the finite cutoff."}, "structure": {"cell": {"a": 12.444, "c": 8.23}, "sites": [["Be", "18f", 0.0156, 0.21, 0.4156], ["Be", "18f", 0.0173, 0.2117, 0.0844], ["Si", "18f", 0.0158, 0.2113, 0.75], ["O", "18f", -0.0002, 0.667, 0.5834], ["O", "18f", 0.0867, 0.2087, 0.5848], ["O", "18f", 0.0877, 0.2092, 0.2496], ["O", "18f", 0.0876, 0.2098, 0.9154]], "relaxed_in": "SCAN", "starting_structure": "a measured one from the Crystallography Open Database", "before_relaxation": {"space_group": "R-3", "cell": {"a": 12.472, "c": 8.251}, "sites": [["Be", "18f", 0.0159, 0.2102, 0.4156], ["Be", "18f", 0.0178, 0.2119, 0.0846], ["Si", "18f", 0.016, 0.2116, 0.7499], ["O", "18f", 0.0001, 0.6672, 0.5834], ["O", "18f", 0.0866, 0.2089, 0.5849], ["O", "18f", 0.0885, 0.2097, 0.2497], ["O", "18f", 0.0878, 0.2101, 0.915]]}}, "values": {"volume_Å3_per_atom": 8.76, "density_g_per_cm3": 2.98, "formation_energy_eV_per_atom": -3.05, "band_gap_eV": 6.68, "least_direct_gap_eV": 6.72, "magnetic_order": "none"}, "measured": ["Measured at an unlisted temperature: a = 12.472 Å and c = 8.251 Å (Downs and Gibbs, American Mineralogist 72, 769, 1987; COD 9001088). The relaxed volume is 0.7% smaller. In the measured cell, the relaxed fractional coordinates put every atom within 0.01 Å of its measured place."], "notes_on_the_results": {"notes": ["Relaxed Be₂SiO₄: space group R-3, 42 atoms in the primitive cell, 8.76 Å³ per atom, 2.98 g/cm³", "Neighbours: Be1 and Be2 have 4 O at 1.63 to 1.65 Å [BeO₄ tetrahedron, angles 108 to 114°]. Si has 4 O at 1.63 Å [SiO₄ tetrahedron]. O1, O2, O3 and O4 have 1 Si at 1.63 Å and 2 Be at 1.63 to 1.65 Å. The shortest Be–Be distance is 2.73 Å, Be–Si 2.75 Å and Si–Si 3.71 Å.", "Formation energy: −3.050 eV per atom, from hcp Be (space group P6_3/mmc), Si (space group Fd-3m) and O₂ molecules.", "Magnetism: no moments survive from a start with parallel spins.", "Band gap (SCAN): 6.68 eV, indirect, from a point near k = (0, 0, 0.39) to Γ. At their nearest, the two edges' k-points lie 0.30 Å⁻¹ apart. The least direct gap is 6.72 eV, at Γ. Here k is in the reciprocal axes of the conventional cell."]}, "run_times": {"this_calculation": ["The learned potential PET-MAD, first guess at the structure, which DFT may not use (42 atoms): 22 s on 4 vCPUs (AMD EPYC).", "VASP, SCAN single point (42 atoms, 3×3×3 k-mesh, spin-polarised, light settings): 11 min on 4 vCPUs (AMD EPYC).", "VASP, SCAN single point (42 atoms, 4×4×4 k-mesh): 2.7 min on 16 vCPUs (AMD EPYC).", "The learned potential PET-OMat, finite-difference Hessian to precondition DFT's relaxation (42 atoms): 11 s on 4 vCPUs (AMD EPYC).", "VASP, SCAN relaxation (42 atoms, 3×3×3 k-mesh, 4 steps): 4.2 min on 16 vCPUs (Intel Xeon).", "VASP, SCAN single point with band energies (42 atoms, 3×3×3 k-mesh, bands at 68 k-points): 14 min on 16 vCPUs (AMD EPYC).", "Together these used 6.4 vCPU-hours."]}}